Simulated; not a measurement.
{"formula": "CePa3O8", "space_group": "R-3m", "property": "magnetic ground state among collinear orders", "method": {"name": "r²SCAN", "program": "dft", "known_error": "On compounds of Ce, Yb and the actinides in our tests, it told rightly whether a magnet has a net moment or is an antiferromagnet in 29 of 41, and gave moments to 30 of 43 that have no magnetic order. Its competing phases and elements may have used any of our builds. Put on one zero, their energies agreed within 0.13 meV per atom in nine of ten, but about one magnetic run in fifty ended in another state."}, "notes": ["The moments are spins alone, and a site's is that within a sphere whose radius is about 0.4 of its atom's shortest bond.", "A label such as Pa1 counts that element's sites, in the structure's order.", "The values with spin–orbit coupling rest on a further run, with no atom moved and the spins started along c. All the others leave it out. A small change in Ce's spin doesn't show that the coupling matters little.", "The polarisation is averaged over about 0.1 eV.", "Few compounds of Pa have been made, so a missing competing phase is likelier than usual.", "r²SCAN leaves the 4f electron of trivalent Ce at the Fermi level, which can make an insulator a metal. A partly filled 4f shell has several states in r²SCAN, and a calculation can end in one that is up to 0.1 eV per atom above the lowest.", "A partly filled 5f shell has several states in r²SCAN, and a calculation can end in one that is up to 0.1 eV per atom above the lowest, with another gap and another ranking of the magnetic orders.", "The moments on protactinium are the spins alone, without the orbital moment, which opposes the spin and is usually as large or larger. The real moments on protactinium, and their order, may be quite different, or they may vanish.", "r²SCAN can give a metal moments that are too large, or that the real one lacks, and can choose the wrong order.", "The moment on Ce is the spin alone, without the orbital moment, which opposes the spin and is usually larger."], "caution": "Some of these results are doubtful; see the notes after them.", "values": {"magnetic_order": "ferromagnetic", "kind_of_order_is_decided_in_this_method": false, "net_moment_μB_per_formula_unit": 3.0, "magnetisation_T": 0.21, "site_moments_μB": {"Ce": 0.88, "Pa1": 0.68, "Pa2": 0.41}, "spin_polarisation_at_fermi_level_percent": 98, "whole_band_gap_of_the_insulating_spin_eV": 4.15, "with_spin_orbit": {"sizes_of_spin_moments_μB": {"Ce": 0.87, "Pa": {"from": 0.33, "to": 0.5}}, "net_spin_moment_μB_per_formula_unit": 2.54}, "without_it_on_the_same_k_points": {"sizes_of_spin_moments_μB": {"Ce": 0.88, "Pa": {"from": 0.41, "to": 0.68}}, "net_spin_moment_μB_per_formula_unit": 3.0}, "list_of_orders": [{"order": "parallel spins", "energy_meV_per_magnetic_atom": 0}, {"order": "spins opposed in none of the Pa1–Pa1 pairs at 3.88 Å, none of the Pa2–Pa2 pairs at 3.88 Å, none of the Pa1–Pa2 pairs at 3.88 Å, 1/4 of the Pa2–Pa2 pairs at 6.72 Å and half of the Ce–Pa2 pairs at 3.87 Å", "energy_meV_per_magnetic_atom": 1.3}, {"order": "Ce opposed to Pa (spins opposed in none of the Pa1–Pa1 pairs at 3.88 Å, none of the Pa2–Pa2 pairs at 3.88 Å, none of the Pa1–Pa2 pairs at 3.88 Å, none of the Pa2–Pa2 pairs at 6.72 Å and all of the Ce–Pa2 pairs at 3.87 Å)", "energy_meV_per_magnetic_atom": 2.4}]}, "structure": {"cell": {"a": 3.877, "c": 37.99}, "sites": [["Ce", "3a", 0, 0, 0], ["Pa", "3b", 0, 0, 0.5], ["Pa", "6c", 0, 0, 0.2501], ["O", "6c", 0, 0, 0.0668], ["O", "6c", 0, 0, 0.1875], ["O", "6c", 0, 0, 0.3079], ["O", "6c", 0, 0, 0.4385]], "relaxed_in": "r²SCAN", "starting_structure": "a guess, made by putting other elements into another crystal's structure, and relaxing or resizing it with learned potentials"}, "ground_state": {"method": "r²SCAN", "program": "dft", "energy_above_hull_meV_per_atom": 15}, "notes_on_the_results": {"notes": ["By their coarse meshes of k-points, the list's energies can be several meV off.", "The crystal lies 15 meV per atom above another structure of this formula, one built by analogy in space group Cmmm.", "The magnetic order is undecided, since the lowest states are too close to rank with confidence. One of them has a net moment of 1.0 μB per formula unit, and the values are for another.", "This is the lowest state found from 13 collinear starts. The list's distances and energies, per Ce or Pa atom, are from rougher runs with fewer k-points, on the structure relaxed from parallel spins. The list leaves out further states, from +5.9 up.", "It is a half-metal, with its gap in the minority spin. r²SCAN puts the filled 5f levels of protactinium too high and the empty ones too low, which can close a gap, and then makes its magnetic order and spin polarisation unreliable. Such salts are usually insulators, so the real crystal may well have a gap.", "Spin–orbit coupling takes the ground state's density of states at the Fermi level from 0.44 to 0.59 per eV per atom."]}}